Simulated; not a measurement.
{"formula": "MgCdGe2As4", "space_group": "I-4", "property": "surface energy and band edges", "of": {"face": "(0 0 1)", "terminations": ["half a plane of As, with CdGe at 1.41 Å beneath it as cut", "half a plane of As, with MgGe at 1.37 Å beneath it as cut"]}, "method": {"name": "r²SCAN+rVV10 on a slab, with HSE06 for the band edges that are marked so", "program": "dft", "known_error": "In our tests on ten faces, ionisation energies were on average 0.4 eV off in HSE06 and 0.8 in r²SCAN, and up to 1.1 and 1.7 too low (MgO), and seven faces' affinities 0.3 and 0.4 eV off on average, and up to 0.9 and 1.2; the surface energy is untested."}, "notes": ["The cut leaves half of one plane on each side, and a face that ends in a whole plane can have very different values.", "The cut breaks 5.7 Ge–As (2.43 Å), 2.8 Cd–As (2.64 Å) and 2.8 Mg–As (2.60 Å) bonds per nm², for the two new faces together.", "The slab's two sides differ, so its energy and stress are their means, and any pair of numbers is in the order of the terminations.", "The slab is bare and stoichiometric. A learned potential (PET-OMat) chose its cut and starting positions, from which r²SCAN+rVV10 relaxed it, with its middle held. A reconstruction may have been missed."], "caution": "Some of these results are doubtful; see the notes after them.", "structure": {"cell": {"a": 5.949, "c": 11.142}, "sites": [["Mg", "2a", 0, 0, 0], ["Cd", "2c", 0, 0.5, 0.25], ["Ge", "2b", 0, 0, 0.5], ["Ge", "2d", 0, 0.5, 0.75], ["As", "8g", 0.2232, 0.2532, 0.6232]], "relaxed_in": "r²SCAN+rVV10", "starting_structure": "a calculated one from the Open Quantum Materials Database", "slab": {"atoms": 64, "thickness_A": 22.3, "surface_cell": {"a": 5.95, "b": 11.9, "gamma": 90.0}}}, "values": {"mean_surface_energy_J_per_m2": 0.87, "ionisation_energy_eV": [5.25, 5.26], "electron_affinity_eV": [4.48, 4.48], "ionisation_energy_hse06_eV": [5.4, 5.41], "electron_affinity_hse06_eV": [4.29, 4.3], "mean_tensile_surface_stress_averaged_over_directions_N_per_m": 1.1, "outer_atoms_move_out_from_slab_middle_A": [{"As": 0.12}, {"As": 0.17}]}, "ground_state": {"method": "r²SCAN+rVV10", "program": "dft", "energy_above_hull_meV_per_atom": 6, "magnetic_order": "none"}, "notes_on_the_results": {"notes": ["Relaxing forms new As–As bonds of 2.49 Å.", "It moves Ge atoms by up to 1.2 Å, so the values are of a face that has rearranged, and may no longer end as it was cut.", "Another cut of this face gives 0.95 J/m², as the mean of its two sides.", "Another cut of this face, which the learned potential puts about as low or lower, wasn't calculated to the end or failed a check.", "The remaining notes are on the crystal's structure and ground state.", "At its size, the gap in r²SCAN+rVV10 is typically 20 to 40% too narrow, by our tests, and can be under half the real one."]}, "run_times": {"this_property": ["The learned potential PET-OMat, first guess at the structure, which DFT may not use (8 atoms): 7 s on 4 vCPUs (Intel Xeon).", "The learned potential PET-OMat, screening and relaxations of candidate slabs, 3 runs (at most 128 atoms): from 66 s (1 face) to 5.9 min (14 faces) on 16 vCPUs (AMD EPYC), summing to 8.1 min.", "r²SCAN+rVV10 single point, 28 runs: from 11 s (16 atoms, 112 k-points) to 5.3 min (64 atoms, 40 k-points, cell with vacuum) on 16 vCPUs, summing to 44 min.", "r²SCAN+rVV10 single point, 6 runs: from 24 s (8 atoms, 200 k-points) to 3.3 min (48 atoms, 15 k-points, cell with vacuum) on 4 vCPUs (Intel Xeon), summing to 7.7 min.", "r²SCAN+rVV10 relaxation in a fixed cell (24 atoms, 16 k-points, cell with vacuum, 6 steps): 3.8 min on 4 vCPUs (Intel Xeon Platinum 8488C).", "r²SCAN+rVV10 relaxation in a fixed cell, 7 runs (cell with vacuum): from 46 s (40 atoms, 16 k-points, 6 steps) to 5.0 min (64 atoms, 12 k-points, 7 steps) on 16 vCPUs, summing to 20 min.", "r²SCAN+rVV10 single point with band energies, 4 runs (cell with vacuum): from 2.0 min (64 atoms, 15 k-points, bands at 17 k-points) to 18 min (64 atoms, 15 k-points, bands at 22 k-points) on 16 vCPUs, summing to 27 min.", "r²SCAN+rVV10 single point with band energies, 2 runs (8 atoms, bands at 1 k-point): 10 s (75 k-points) and 12 s (5×5×5 k-mesh) on 4 vCPUs (Intel Xeon).", "HSE06 single point with band energies (8 atoms, 75 k-points, bands at 2 k-points): 54 s on 16 vCPUs (AMD EPYC).", "HSE06 single point, 4 runs (cell with vacuum): from 90 s (48 atoms, 4 k-points) to 8.8 min (48 atoms, 6 k-points) on 16 vCPUs, summing to 19 min.", "Together these used 33 vCPU-hours.", "These runs were for 6 cuts of its faces together."]}}